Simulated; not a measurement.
{"formula": "LaIr2B2N", "space_group": "I4/mmm", "property": "Mössbauer parameters", "of": {"nucleus": "193Ir"}, "method": {"name": "r²SCAN", "program": "dft", "known_error": "These runs use's own PAW data, which differ from the ground state's."}, "notes": ["Spin–orbit coupling is left out, which can move the gradients at and beside Ir. In our tests it moved some heavy elements' by next to nothing, and Bi's in Bi₂Se₃ by over half."], "structure": {"cell": {"a": 3.898, "c": 10.108}, "sites": [["La", "2a", 0, 0, 0], ["Ir", "4d", 0, 0.5, 0.25], ["B", "4e", 0, 0, 0.3537], ["N", "2b", 0, 0, 0.5]], "relaxed_in": "r²SCAN", "starting_structure": "a calculated one, made by putting other elements into a structure from the Materials Project or the Crystallography Open Database and relaxing it with the learned potential PET-OMat"}, "values": {"sites": {"Ir": {"isomer_shift_mm_per_s": 0.62, "quadrupole_splitting_mm_per_s": 8.2, "Vzz_1e21_V_per_m2": 53.2, "asymmetry": 0, "Vzz_axis": "along c"}}}, "ground_state": {"method": "r²SCAN", "program": "dft", "energy_above_hull_meV_per_atom": 0, "magnetic_order": "none"}, "notes_on_the_results": {"notes": ["The parameters are for atoms at rest. Velocities are for the γ ray of 73 keV. The splitting has the sign of eQVzz, for the ground level's tabulated quadrupole moment Q of +751 mb (Stone, IAEA, INDC(NDS)-0833, 2021).", "By Löwdin's projections in the DFT code, Ir's d orbitals hold 7.93 electrons, and dxy + dx²−y² − (dxz + dyz)/2 − dz² is −0.25, with z along the axis of Vzz. These counts move charge from anions to cations, so they compare only between sites with like neighbours, and to about 0.03 electron. A positive imbalance makes Vzz more positive, but uneven p orbitals, which aren't counted, often outweigh it.", "The isomer shift is against Ir metal, from the density at the nucleus by a straight line that is fitted to the measured shifts of 7 sites. So few sites make the known error itself unsure, and five of them are complex ions, which we calculated in salts of our own choice."]}, "run_times": {"this_property": ["r²SCAN single point with electric field gradients (6 atoms, 5,400 k-points): 16 s on 4 vCPUs (Intel Xeon).", "r²SCAN single point with electric field gradients on a coarser k-mesh as a check (6 atoms, 3,087 k-points): 35 s on 4 vCPUs (Intel Xeon).", "r²SCAN single point (6 atoms, 1,125 k-points): 10 s on 4 vCPUs (AMD EPYC).", "Together these used 4.1 vCPU-minutes."]}}